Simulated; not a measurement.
{"formula": "AuZn3", "space_group": "P6_3/mmc", "property": "relaxed structure and formation energy", "method": {"name": "r²SCAN", "program": "our DFT code", "known_error": "On alloys and other crystals with few anions or none in our tests, it missed measured formation enthalpies by 0.05 eV per atom and volumes by 1.5% on average. Its competing phases and elements may have used any of our builds. Put on one zero, their energies agreed within 0.13 meV per atom in nine of ten, but about one magnetic run in fifty ended in another state."}, "notes": ["A learned potential took the relaxation's first steps, and DFT finished it. No distortion of lower symmetry was looked for, except any that an order of spins or orbitals brings, so the crystal may be unstable against one.", "The values with spin–orbit coupling rest on a further run, with no atom moved. All the others leave it out. In our tests on six compounds, our DFT code and VASP differed by 0.01 eV per atom on average in the coupling's effect on the formation energy.", "The hull is built from a list of measured and predicted phases of these elements, in the same method. Most of those were relaxed by a learned potential and then loosely by DFT, which in a few left the potential's cell as it was.", "In our tests the cohesive energies of 22 transition metals missed by 0.4 eV per atom on average, and a compound carries its elements' errors in proportion.", "The states at the Fermi level are averaged over about 0.1 eV.", "A label such as Zn1 counts that element's sites, in the structure's order.", "The formation energy is relative to fcc Au and hcp Zn."], "values": {"formation_energy_eV_per_atom": -0.16, "energy_above_hull_meV_per_atom": 20, "cohesive_energy_eV_per_atom": 2.12, "band_gap_eV": 0.0, "states_at_fermi_level_per_eV_per_atom": 0.2, "unenhanced_sommerfeld_coefficient_mJ_per_K2_per_mol_of_atoms": 0.46, "density_g_per_cm3": 10.13, "volume_Å3_per_atom": 16.11, "magnetic_order": "none", "formation_energy_with_spin_orbit_eV_per_atom": -0.179, "band_gap_with_spin_orbit_eV": 0.0, "states_at_fermi_level_with_spin_orbit_per_eV_per_atom": 0.2, "dimensions_of_bonding": 3, "is_polar": false, "nearest_neighbours_Å": {"Au–Zn": 2.52}, "neighbours": {"Au": "11 Zn (3 at 2.52, 2 at 2.60 and 6 at 2.84 Å)", "Zn1": "3 Au at 2.52 Å and 6 Zn at 2.84 Å", "Zn2": "4 Au (1 at 2.60 and 3 at 2.84 Å) and 7 Zn (1 at 2.62, 3 at 2.83 and 3 at 2.84 Å)"}, "lowest_mixture_of_other_formulas": [{"formula": "AuZn5", "space_group": "P-62m", "share_of_atoms": 0.5, "formation_energy_eV_per_atom": -0.118, "structure_is_from": "Alexandria"}, {"formula": "AuZn2", "space_group": "Pnma", "share_of_atoms": 0.5, "formation_energy_eV_per_atom": -0.196, "structure_is_by_analogy": true}], "energy_above_that_mixture_meV_per_atom": -3}, "measured": ["Measured on AuZn3 (primitive cubic, Pm-3n): band gap 0 eV (a metal, no gap).", "Measured on AuZn3 (Pm-3n): formation enthalpy -93.8 kJ/mol (298 K).", "Measured on AuZn3 (Pm-3n): formation enthalpy -93.8 kJ/mol, or -0.243 eV/atom (298 K).", "Measured on Zn3Au (Pm-3n): volume 15.43 Å³/atom (diffraction)."], "structure": {"cell": {"a": 4.36, "c": 7.827}, "sites": [["Au", "2c", "1/3", "2/3", 0.25], ["Zn", "2b", 0, 0, 0.25], ["Zn", "4f", "1/3", "2/3", 0.5823]], "relaxed_in": "r²SCAN", "before_relaxation": {"source": "a calculated one from the Alexandria database", "space_group": "P6_3/mmc", "cell": {"a": 4.411, "c": 7.985}, "sites": [["Au", "2c", "1/3", "2/3", 0.25], ["Zn", "2b", 0, 0, 0.25], ["Zn", "4f", "1/3", "2/3", 0.5804]]}}, "notes_on_the_results": {"notes": ["The crystal lies 20 meV per atom above another structure of this formula, a measured one (COD 1510324) in space group Pm-3n. That structure has a formation energy of −0.180 eV per atom and 15.1 Å³ per atom, and is listed with 32 atoms in its primitive cell. On its own mesh of k-points, that structure's gap is zero in r²SCAN.", "No lower state came from starting with parallel spins."]}, "run_times": {"relaxation_and_ground_state": ["The learned potential PET-MAD, first guess at the structure, which DFT may not use (8 atoms): 12 s on 4 vCPUs (AMD EPYC).", "Our DFT code, r²SCAN single point, 5 runs (8 atoms): from 5 s (81 k-points, spin-polarised) to 15 s (847 k-points) on 4 vCPUs (Intel Xeon), summing to 52 s.", "Our DFT code, r²SCAN relaxation (8 atoms, 405 k-points, 4 steps): 14 s on 4 vCPUs (Intel Xeon).", "Our DFT code, r²SCAN relaxation (8 atoms, 847 k-points, 5 steps): 7 s on 16 vCPUs (Intel Xeon).", "Our DFT code, r²SCAN single point with band energies (8 atoms, 405 k-points, bands at 155 k-points): 34 s on 4 vCPUs (Intel Xeon).", "Our DFT code, r²SCAN single point with density of states (8 atoms, 196 k-points, 1,568-point k-mesh for the density of states): 23 s on 4 vCPUs (Intel Xeon).", "Our DFT code, r²SCAN+SOC single point with density of states (8 atoms, 196 k-points, 1,568-point k-mesh for the density of states): 13 s on 16 vCPUs (Intel Xeon).", "Together these used 14 vCPU-minutes."]}}